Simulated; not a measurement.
{"formula": "FeGeAsO", "space_group": "Pmc2_1", "property": "band gap", "method": {"name": "HSE06, without phonons or spin–orbit coupling", "program": "dft", "known_error": "In our tests HSE06 left no gap in two magnets that are measured to have one of about 1 eV or more."}, "notes": ["The calculation keeps the crystal's symmetry, so it could miss a gap that needs orbitals or charges to order, or atoms to pair.", "The remaining notes are on the crystal's structure and ground state.", "r²SCAN can give a metal moments that are too large, or that the real one lacks, and can choose the wrong order."], "caution": "The crystal's structure or ground state is in some doubt; see the notes after the results.", "values": {"band_gap_eV": 0.0}, "structure": {"cell": {"a": 3.542, "b": 5.68, "c": 7.104}, "sites": [["Fe", "2a", 0, 0.243, 0], ["Ge", "2b", 0.5, 0.2198, 0.4565], ["As", "2a", 0, 0.3756, 0.6688], ["O", "2b", 0.5, 0.1131, 0.0158]], "relaxed_in": "r²SCAN", "starting_structure": "a calculated one from the Open Quantum Materials Database"}, "ground_state": {"method": "r²SCAN", "program": "dft", "energy_above_hull_meV_per_atom": 336, "band_gap_eV": 0.0, "magnetic_order": "antiferromagnetic"}, "notes_on_the_results": {"notes": ["The bands touch, cross or nearly do, so any gap is under 0.05 eV.", "The band edges aren't followed once the gap has closed, so how far the bands overlap or have crossed is unknown.", "The remaining notes are on the crystal's structure and ground state.", "Started from a learned potential's guess instead, DFT relaxes the crystal into another form, with space group Pmma and 16.57 Å³ per atom, which is 34 meV per atom lower, and which the energy above the hull doesn't count.", "The ground state's bands, in r²SCAN, touch or overlap only slightly, and that functional can close a real gap."]}, "run_times": {"this_property": ["HSE06 single point with band energies, 2 runs (16 atoms, 54 k-points, bands at 10 k-points, spin-polarised): 81 s to 2.0 min each on 16 vCPUs (AMD EPYC).", "PBEsol+U single point, 2 runs (16 atoms, 12 k-points, spin-polarised): 9 to 18 s each on 4 vCPUs (AMD EPYC).", "PBEsol+U search for the lowest filling of the orbitals (16 atoms, 12 k-points, spin-polarised, light settings): 59 s on 4 vCPUs (AMD EPYC).", "Together these used 60 vCPU-minutes."]}}